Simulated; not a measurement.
{"formula": "La2NpN4", "space_group": "Pbam", "property": "electric field gradients and quadrupole couplings", "method": {"name": "r²SCAN", "program": "dft", "known_error": "In our tests on 74 crystals, none a known magnet or with a U, 83 quadrupole couplings lay typically 10% from the measured ones, but small ones can be far off, and in four salts with nearly degenerate d orbitals Fe's Mössbauer splittings were mostly 1.6 to 3 times too large."}, "notes": ["The gradients are for atoms at rest. Vzz is the tensor's principal value of largest size. A coupling is the size of eQVzz/h, for the isotope's tabulated quadrupole moment Q (Stone, IAEA, INDC(NDS)-0833, 2021). A site's number counts its element's sites in the structure's order.", "Spin–orbit coupling is left out, which can move the gradients at and beside Np. In our tests it moved some heavy elements' by next to nothing, and Bi's in Bi₂Se₃ by over half.", "The gradients are those of the magnetic state, whose order, uneven filling of the orbitals or slight distortion can give a site a gradient or an asymmetry that the structure's symmetry forbids. Where it makes a site's atoms differ, the largest is given. An NQR line leaves out the hyperfine field of that order, which would split it.", "The remaining notes are on the crystal's structure and ground state.", "A partly filled 5f shell has several states in r²SCAN, and a calculation can end in one that is up to 0.1 eV per atom above the lowest, with another gap and another ranking of the magnetic orders.", "The ground state's moments on neptunium are the spins alone, without the orbital moments that spin–orbit coupling brings. The real moments on neptunium, and their order, may be quite different, or they may vanish.", "r²SCAN puts the filled 5f levels of neptunium too high and the empty ones too low, so the real gap may be much wider than r²SCAN's.", "With spin–orbit coupling a gap in r²SCAN is usually too narrow, so it needn't be nearer the real one than the gap without.", "r²SCAN can choose the wrong magnetic order, or give one to a crystal that really has none."], "structure": {"cell": {"a": 6.108, "b": 10.164, "c": 3.614}, "sites": [["La", "4g", 0.0653, 0.3229, 0], ["Np", "2b", 0, 0, 0.5], ["N", "4g", 0.2193, 0.0461, 0], ["N", "4h", 0.1335, 0.8181, 0.5]], "relaxed_in": "r²SCAN", "starting_structure": "a calculated one from the Alexandria database"}, "values": {"sites": {"La": {"Vzz_1e21_V_per_m2": -11.5, "asymmetry": 0.47, "isotope": "139La", "quadrupole_coupling_size_MHz": 57.4, "highest_NQR_line_MHz": 12.0}, "Np": {"Vzz_1e21_V_per_m2": null}, "N1": {"Vzz_1e21_V_per_m2": 0.6, "asymmetry": 0.61, "Vzz_axis": "along c", "isotope": "14N", "quadrupole_coupling_size_MHz": 0.298, "highest_NQR_line_MHz": 0.269}, "N2": {"Vzz_1e21_V_per_m2": -0.63, "asymmetry": 0.22, "Vzz_axis": "along c", "isotope": "14N", "quadrupole_coupling_size_MHz": 0.311, "highest_NQR_line_MHz": 0.25}}}, "ground_state": {"method": "r²SCAN", "program": "dft", "energy_above_hull_meV_per_atom": 0, "magnetic_order": "antiferromagnetic"}, "notes_on_the_results": {"notes": ["In 10²¹ V/m², Vzz comes out as −54.0 (asymmetry 0.54) at Np. That isn't given as a value, since the f shell may be partly filled, and this calculation can't be relied on for which of its orbitals are filled.", "By Löwdin's projections, N1's p orbital along the axis of Vzz holds 1.31 electrons, and the two across it 1.34 each on average; N2's p orbital along the axis of Vzz holds 1.35 electrons, and the two across it 1.31 each on average. These counts move charge from anions to cations, so they compare only between sites with like neighbours, and to about 0.03 electron. In our tests an imbalance of under 0.2 electron followed the gradient poorly."]}, "run_times": {"this_property": ["r²SCAN single point with electric field gradients (28 atoms, 90 k-points, spin-polarised): 47 s on 16 vCPUs (Intel Xeon).", "r²SCAN single point (28 atoms, 90 k-points, spin-polarised): 20 s on 16 vCPUs (AMD EPYC).", "Together these used 18 vCPU-minutes."]}}